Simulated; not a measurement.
{"formula": "VO", "space_group": "Pmmn", "property": "sound speeds, the Debye temperature, and rough estimates of the thermal conductivity", "method": {"name": "Christoffel's equation for sound, starting from the crystal as relaxed in MS2", "program": "VASP 6.6.1", "run_in": "MS2", "by_quantity": ["Debye temperature, longitudinal speed of sound, transverse speed of sound: MS2, from the elastic constants"], "in_general": "The elastic constants, from strained cells in the ground state's own method, give the speeds and the Debye temperature. Cahill's model gives the conductivity of a glass, and Slack's formula a rough one for the crystal, with no scattering calculated and the anharmonicity guessed from Poisson's ratio. In our test on 51 measured crystals, with r²SCAN's elastic constants, Slack's was typically off by a factor of 2.6, either way. The ground state's own program gives the stresses. Our own scripts fit the elastic constants to them, and apply the published formulas.", "caveats": ["Real VO has many of both its V and its O sites empty. This is the ideal structure, with none empty."]}, "values": {"longitudinal_sound_speed_of_a_polycrystal_in_km/s": 7.39, "shear_sound_speed_of_a_polycrystal_in_km/s": 4.08, "Debye_mean_of_the_sound_speeds_in_km/s": 4.3, "highest_sound_speed_in_any_direction_in_km/s": 9.24, "lowest_sound_speed_in_any_direction_in_km/s": 2.86, "acoustic_impedance_of_a_polycrystal_in_MRayl": 42.5, "Debye_temperature_from_the_elastic_constants_in_K": 601, "least_lattice_thermal_conductivity_at_300_K_by_Cahill's_model_in_W/(m_K)": 1.46, "lattice_thermal_conductivity_at_300_K_by_Slack's_formula_in_W/(m_K)": 23.3}, "structure": {"origin_choice": 2, "cell": {"a": 3.148, "b": 4.23, "c": 2.899}, "sites": [["V", "2a", 0.25, 0.25, 0.2022], ["O", "2b", 0.25, 0.75, 0.2937]], "relaxed_in": "MS2", "starting_structure": "a calculated one from the Materials Project"}, "notes_on_the_results": {"notes": ["Sound, from the elastic constants by VASP's MS2: in a polycrystal 7.39 km/s lengthwise and 4.08 in shear, from a bulk modulus of 187 GPa, a shear modulus of 95.8 GPa and a density of 5.76 g/cm³. Its acoustic impedance is 42.5 MRayl.", "The three waves' speeds in km/s are 8.30, 6.10 and 2.88 along a; 8.69, 2.88 and 2.86 along b; 7.05, 6.10 and 2.86 along c. Over all directions they range from 2.86 to 9.24.", "Debye temperature: 601 K, from a mean speed of 4.30 km/s, which is over the single crystal's directions and weights the slowest waves most.", "Cahill's model gives 1.46 W/(m K) at 300 K for the conductivity that its lattice would have as a glass, which is roughly the least that it could have.", "Slack's formula gives 23 W/(m K) at 300 K, for 4 atoms in the primitive cell and a Grüneisen parameter of 1.66, which is only guessed from Poisson's ratio, 0.28. No scattering of phonons was calculated."]}, "run_times": {"this_calculation": ["The learned potential PET-OMat, finite-difference Hessian to precondition DFT's relaxation, 7 runs (8 atoms): 9 to 11 s each on 4 vCPUs (AMD EPYC), summing to 67 s.", "VASP, MS2 relaxation in a fixed cell for the elastic constants, 7 runs (8 atoms, 240 k-points, spin-polarised): from 4.8 min (2 steps) to 13 min (4 steps) on 16 vCPUs, summing to 65 min.", "Together these used 18 vCPU-hours."]}}